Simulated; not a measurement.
{"formula": "Zn(IO3)(OH)", "space_group": "Cc", "property": "Pockels effect", "method": {"name": "r²SCAN perturbation theory for χ⁽²⁾, the Raman tensors and the Born charges, and r²SCAN+rVV10 finite displacements for the vibrations at Γ, in a clamped cell at 0 K and at low optical frequency", "program": "The DFT code, with our own scripts for combining those by Veithen, Gonze and Ghosez's formula", "known_error": "In our tests on ten bulk crystals with gaps over 1.5 eV in r²SCAN, a main entry was typically 16% from the measured one and 0.6 to 1.3 times it, but three or four times off against films of AlN and GaN, and other entries were rougher."}, "notes": ["r is in Voigt's notation, with x along a, y along b and z normal to both. Symmetry gives the entries that aren't listed, and all change sign in the inverted crystal.", "Each largest value is over all polarisations of the light and directions of the field. The field's sense, which isn't given, is the one that makes r positive, and its parts' signs follow that.", "A field E changes the refractive index n by −n³rE/2.", "The groups that contain hydrogen are held in one orientation here. In a real crystal such groups often turn or are disordered, which can average their share of the effect away.", "The electrons' and the ions' parts are given for the six largest entries only.", "r²SCAN can make the gap of an oxide of Zn far too narrow and the electrons' response too large, as in our tests it made ZnO's d₃₃ three times what Zu et al. (arXiv:2304.14532) measured.", "The values leave out spin–orbit coupling.", "The remaining notes are on the crystal's structure and ground state.", "The gap in r²SCAN+rVV10 is typically 20 to 30% too narrow, by our tests."], "caution": "Some of these results are doubtful; see the notes after them.", "values": {"largest_r_pm_per_V": 5.86, "largest_n3r_pm_per_V": 34.9, "largest_n3r_over_the_permittivity_along_the_field_pm_per_V": 4.5, "of_the_largest_r": {"light_polarised": "at θ = 44° from z and φ = 88° from x", "field": "at θ = 60° from z and φ = 121° from x", "electrons_part_pm_per_V": 1.25, "ions_part_pm_per_V": 4.61, "clamped_permittivity_along_the_field": 7.83, "vibrations_that_give_most": [{"frequency_cm-1": 54, "part_pm_per_V": 0.75, "kinetic_energy": "63% on I, 25% on O and 11% on Zn"}, {"frequency_cm-1": 89, "part_pm_per_V": 0.74, "kinetic_energy": "48% on I, 34% on O and 17% on Zn"}, {"frequency_cm-1": 165, "part_pm_per_V": 0.63, "kinetic_energy": "52% on O, 35% on Zn and 10% on I"}]}, "of_the_largest_n3r_over_the_permittivity": {"light_polarised": "at θ = 46° from z and φ = 85° from x", "field": "at θ = 53° from z and φ = 123° from x", "refractive_index": 1.813, "r_pm_per_V": 5.78, "electrons_part_pm_per_V": 1.27, "ions_part_pm_per_V": 4.51, "clamped_permittivity_along_the_field": 7.66, "vibrations_that_give_most": [{"frequency_cm-1": 54, "part_pm_per_V": 0.67, "kinetic_energy": "63% on I, 25% on O and 11% on Zn"}, {"frequency_cm-1": 89, "part_pm_per_V": 0.66, "kinetic_energy": "48% on I, 34% on O and 17% on Zn"}]}, "r_pm_per_V": {"r42": 4.33, "r31": -3.35, "r23": 3.16, "r13": 2.95, "r33": 2.67, "r21": -1.93, "r11": 1.72, "r62": 1.39, "r51": 1.32, "r53": -0.45}, "electrons_parts_pm_per_V": {"r42": 0.96, "r31": -0.19, "r23": 0.93, "r13": 0.34, "r33": 1.24, "r21": 0.21}, "ions_parts_pm_per_V": {"r42": 3.37, "r31": -3.16, "r23": 2.22, "r13": 2.61, "r33": 1.43, "r21": -2.14}, "refractive_indices_for_light_polarised": {"at θ = 22° from z and φ = 180° from x": 1.781, "along b": 1.827, "at θ = 68° from z and φ = 0° from x": 1.872}}, "structure": {"cell": {"a": 5.522, "b": 11.221, "c": 6.261, "beta": 96.69}, "sites": [["Zn", "4a", 0, 0.0451, 0], ["H", "4a", 0.2035, 0.4356, 0.7538], ["I", "4a", 0.3845, 0.1808, 0.7186], ["O", "4a", 0.1517, 0.343, 0.406], ["O", "4a", 0.1518, 0.1927, 0.9026], ["O", "4a", 0.3267, 0.0278, 0.6291], ["O", "4a", 0.3799, 0.4301, 0.7813]], "relaxed_in": "r²SCAN+rVV10", "starting_structure": "a calculated one from the Materials Project"}, "ground_state": {"method": "r²SCAN+rVV10", "program": "dft", "energy_above_hull_meV_per_atom": 56, "magnetic_order": "none"}, "notes_on_the_results": {"notes": ["The electrons' response keeps r²SCAN's own gap, which is about 4.0 eV on its k-mesh, though a mesh can miss the band edges. The cell is clamped, as above its acoustic resonances, so the part that a piezoelectric strain adds is left out.", "With the force constants stiffer by an assumed error of 0.06 eV/Å², the largest r would be about 5.46 pm/V. With them as much softer, it could change far more.", "The product n³r is largest for about the same light and field as r.", "The remaining notes are on the crystal's structure and ground state.", "Another structure of this formula, in space group Cc too but with its atoms arranged differently, lies 6 meV per atom below the crystal."]}, "run_times": {"this_property": ["r²SCAN DFPT Raman tensors and χ⁽²⁾ with their ground state (14 atoms, 3×3×3 k-mesh, 4×4×4 k-mesh for the density and further k-points of its own for the field's response): 49 s on 16 vCPUs (AMD EPYC).", "r²SCAN+rVV10 finite-difference Γ-point phonons with their ground state (14 atoms, 48 k-points): 93 s on 16 vCPUs (AMD EPYC).", "r²SCAN DFPT permittivity and Born charges with their ground state (14 atoms, 48 k-points, further k-points of its own for the field's response): 12 s on 16 vCPUs (AMD EPYC).", "Together these used 41 vCPU-minutes."]}}